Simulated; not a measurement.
{"formula": "Y5CuSe4", "space_group": "C2/m", "property": "relaxed structure and formation energy", "method": {"name": "r²SCAN", "program": "dft", "known_error": "On compounds other than oxides and halides in our tests, it missed measured formation enthalpies by 0.06 eV per atom and volumes by 1.6% on average. Its competing phases and elements may have used one too. Put on one zero, their energies agreed within 0.13 meV per atom in nine of ten, but about one magnetic run in fifty ended in another state."}, "notes": ["A learned potential took the relaxation's first steps, and DFT finished it. No distortion of lower symmetry was looked for, except any that an order of spins or orbitals brings, so the crystal may be unstable against one.", "The hull is built from a list of measured and predicted phases of these elements, in the same method. Most of those were relaxed by a learned potential and then loosely by DFT, which in a few left the potential's cell as it was.", "In our tests the cohesive energies of 22 transition metals missed by 0.4 eV per atom on average, and a compound carries its elements' errors in proportion.", "The states at the Fermi level are averaged over about 0.1 eV.", "A label such as Y1 counts that element's sites, in the structure's order.", "The formation energy is relative to hcp Y (ferromagnetic in r²SCAN, unlike the real metal; the moments lower that metal by about 40 meV per Y atom), fcc Cu and trigonal Se.", "Our list of phases has no other structure of this formula, so none was compared."], "values": {"formation_energy_eV_per_atom": -1.687, "energy_above_hull_meV_per_atom": 18, "cohesive_energy_eV_per_atom": 5.15, "band_gap_eV": 0.0, "states_at_fermi_level_per_eV_per_atom": 0.37, "unenhanced_sommerfeld_coefficient_mJ_per_K2_per_mol_of_atoms": 0.88, "density_g_per_cm3": 5.7, "volume_Å3_per_atom": 23.99, "magnetic_order": "none", "dimensions_of_bonding": 3, "is_polar": false, "nearest_neighbours_Å": {"Y–Cu": 2.75, "Y–Se": 2.86}, "neighbours": {"Y1": "6 Se (2 at 2.86 and 4 at 2.87 Å) [YSe₆ octahedron]", "Y2": "1 Cu at 2.75 Å and 5 Se (2 at 2.91, 2 at 2.92 and 1 at 2.94 Å)", "Y3": "2 Cu at 2.79 Å and 4 Se (3 at 2.94 and 1 at 2.98 Å)", "Cu": "6 Y (2 at 2.75 and 4 at 2.79 Å) [octahedron]", "Se1": "6 Y (1 at 2.86, 2 at 2.92 and 3 at 2.94 Å)", "Se2": "6 Y at 2.87 to 2.98 Å"}, "shortest_distances_of_other_pairs_Å": {"Y–Y": 3.89, "Cu–Cu": 4.0}, "lowest_mixture_of_other_formulas": [{"formula": "Y6CuSe5", "space_group": "C2/m", "share_of_atoms": 0.96, "formation_energy_eV_per_atom": -1.765, "structure_is_from": "Alexandria"}, {"formula": "YCu", "space_group": "Pnma", "share_of_atoms": 0.04, "formation_energy_eV_per_atom": -0.242, "structure_is_from": "the Materials Project"}], "energy_above_that_mixture_meV_per_atom": 18}, "structure": {"cell": {"a": 13.726, "b": 4, "c": 10.107, "beta": 120.14}, "sites": [["Y", "2a", 0, 0, 0], ["Y", "4i", 0.1907, 0, 0.7849], ["Y", "4i", 0.4068, 0, 0.5947], ["Cu", "2c", 0, 0, 0.5], ["Se", "4i", 0.1955, 0, 0.2993], ["Se", "4i", 0.3943, 0, 0.0892]], "relaxed_in": "r²SCAN", "before_relaxation": {"source": "a calculated one from the Alexandria database", "space_group": "C2/m", "cell": {"a": 13.755, "b": 4.019, "c": 10.116, "beta": 120.12}, "sites": [["Y", "2a", 0, 0, 0], ["Y", "4i", 0.1925, 0, 0.787], ["Y", "4i", 0.4055, 0, 0.5967], ["Cu", "2c", 0, 0, 0.5], ["Se", "4i", 0.1965, 0, 0.3002], ["Se", "4i", 0.3945, 0, 0.0905]]}}, "notes_on_the_results": {"notes": ["Through its 6 Se, Y1 shares edges with 12 Y, and corners with 6 Y (Y–Se–Y 173 to 175°). Through its 5 Se, Y2 shares edges with 8 Y, and corners with 9 Y (Y–Se–Y 83 to 177°). Through its 4 Se, Y3 shares edges with 5 Y, and corners with 10 Y (Y–Se–Y 83 to 177°). That count leaves out Cu.", "The relaxed crystal is itself among the listed phases, one from Alexandria.", "No lower state came from starting with parallel spins."]}, "run_times": {"relaxation_and_ground_state": ["The learned potential PET-MAD, first guess at the structure, which DFT may not use (10 atoms): 13 s on 4 vCPUs (AMD EPYC).", "r²SCAN single point, 2 runs (10 atoms): 16 s (144 k-points, light settings) and 22 s (48 k-points, spin-polarised) on 4 vCPUs (AMD EPYC).", "r²SCAN single point, 3 runs (10 atoms): from 10 s (144 k-points, spin-polarised, light settings) to 14 s (400 k-points) on 16 vCPUs (AMD EPYC), summing to 36 s.", "r²SCAN relaxation (10 atoms, 180 k-points, 5 steps): 13 s on 16 vCPUs (AMD EPYC).", "r²SCAN single point with band energies (10 atoms, 200 k-points, bands at 239 k-points): 18 s on 16 vCPUs (AMD EPYC).", "Together these used 21 vCPU-minutes."]}}